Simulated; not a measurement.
{"formula": "ZrRh4Zn3", "space_group": "R-3m", "property": "plasma frequency and Fermi velocity", "method": {"name": "r²SCAN", "program": "Our DFT code and BoltzTraP2 26.3.1", "known_error": "In our tests on 28 metals, its plasma frequencies missed the measured ones by 13% in the median and were mostly too high, most of all in the magnets Fe and FeSn, at 1.7 and 2.6 times the measured."}, "notes": ["BoltzTraP2 interpolated the bands from 213 irreducible k-points. The sums over the Fermi surface are at 300 K, without spin–orbit coupling. The plasma frequency is Drude's, unscreened. All electrons are taken to have one mean free path λ, which isn't calculated. Correlations that make electrons heavier are left out."], "structure": {"cell": {"a": 4.337, "c": 21.101}, "sites": [["Zr", "3a", 0, 0, 0], ["Rh", "6c", 0, 0, 0.1271], ["Rh", "6c", 0, 0, 0.3783], ["Zn", "3b", 0, 0, 0.5], ["Zn", "6c", 0, 0, 0.2492]], "relaxed_in": "r²SCAN", "starting_structure": "a calculated one from the Alexandria database"}, "values": {"plasma_frequency_eV": 4.58, "rms_fermi_velocity_1e5_m_per_s": 5.18, "resistivity_times_mean_free_path_1e-16_ohm_m2": 12.6, "lowest_plasma_frequency_eV": 4.2, "highest_plasma_frequency_eV": 4.76, "resistivity_times_mean_free_path_along_best_axis_1e-16_ohm_m2": 11.9, "resistivity_times_mean_free_path_along_worst_axis_1e-16_ohm_m2": 14.3}, "ground_state": {"method": "r²SCAN", "program": "our DFT code", "energy_above_hull_meV_per_atom": 20, "magnetic_order": "none"}, "repeats": [{"of": "a sum over the Fermi surface", "report": ["Fermi surface at 300 K, on the structure that our DFT code relaxed, by BoltzTraP2 on VASP's bands in r²SCAN without spin–orbit coupling.", "The plasma frequency is 4.76 eV in the ab plane and 4.21 along c, with a root mean square of 4.58. The root-mean-square velocity is 5.18 × 10⁵ m/s. On its own k-mesh and at 300 K, this sum has 0.43 states per eV and atom at the Fermi level.", "With one mean free path for all electrons, the resistivity times that path is 11.9 × 10⁻¹⁶ Ω m² in the ab plane and 14.3 along c, with a harmonic mean of 12.6.", "Each run chooses its own uniform k-mesh, which here has 2,048 points, so part of any difference from another run may be the mesh's."], "run_times": {"this_calculation": ["BoltzTraP2, band interpolation and Boltzmann transport, 2 runs (8 atoms, 4 bands): 6 s (98 irreducible k-points) and 6 s (213 irreducible k-points) on 4 vCPUs (AMD EPYC)."]}}], "notes_on_the_results": {"notes": ["The plasma frequency is 4.76 eV in the ab plane and 4.20 along c, with a root mean square of 4.58. On their own k-mesh, these sums have 0.43 states per eV and atom at the Fermi level.", "The resistivity times λ is 11.9 × 10⁻¹⁶ Ω m² in the ab plane and 14.3 along c, with a harmonic mean of 12.6.", "The remaining notes are on the crystal's structure and ground state.", "The crystal lies 20 meV per atom above another structure of this formula, one from OQMD in space group P4/mmm."]}, "run_times": {"this_property": ["Our DFT code, r²SCAN single point with band energies (8 atoms, 500 k-points, bands at 98 k-points): 20 s on 4 vCPUs (AMD EPYC).", "Our DFT code, r²SCAN single point with band energies, 2 runs (8 atoms, 500 k-points): 11 s (bands at 320 k-points) and 13 s (bands at 213 k-points) on 16 vCPUs (AMD EPYC).", "BoltzTraP2, band interpolation and Boltzmann transport, 2 runs (8 atoms, 4 bands): 6 s (213 irreducible k-points) and 7 s (98 irreducible k-points) on 4 vCPUs (AMD EPYC).", "Together these used 8.6 vCPU-minutes."]}}